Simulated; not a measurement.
{"formula": "AgPaV2O8", "space_group": "P-3m1", "property": "relaxed structure and formation energy", "method": {"name": "r²SCAN", "program": "dft", "known_error": "On compounds of Pa to Cm in our tests, with or without rVV10, it missed over 50 measured formation enthalpies by 0.07 to 0.08 eV per atom and 147 volumes by 2.2% on average. Its competing phases and elements may have used any of our builds. Put on one zero, their energies agreed within 0.13 meV per atom in nine of ten, but about one magnetic run in fifty ended in another state."}, "notes": ["A learned potential took the relaxation's first steps, and DFT finished it. No distortion of lower symmetry was looked for, except any that an order of spins or orbitals brings, so the crystal may be unstable against one.", "The values with spin–orbit coupling rest on a further run, with no atom moved. All the others leave it out. With Pa to Cm we haven't tested the coupling's effect on the formation energy against measurement, and it can differ much between functionals and between programs.", "The hull is built from a list of measured and predicted phases of these elements, in the same method. Most of those were relaxed by a learned potential and then loosely by DFT, which in a few left the potential's cell as it was.", "In our tests the cohesive energies of 22 transition metals missed by 0.4 eV per atom on average, and a compound carries its elements' errors in proportion.", "In our tests the cohesive energies of Th to Cm missed by up to 1 eV per atom.", "A label such as O1 counts that element's sites, in the structure's order.", "The formation energy is relative to fcc Ag, tetragonal Pa, bcc V and O₂ molecules.", "Our list of phases has no other structure of this formula, so none was compared.", "Few compounds of Pa have been made, so a missing competing phase is likelier than usual.", "Protactinium has no stable isotope, so this crystal is radioactive.", "Where empty 5f levels set the gap, that in r²SCAN can be far narrower than a hybrid functional's, and we haven't tested it against measurement.", "With spin–orbit coupling a gap in r²SCAN is usually too narrow, so it needn't be nearer the real one than the gap without."], "values": {"formation_energy_eV_per_atom": -2.585, "energy_above_hull_meV_per_atom": 41, "cohesive_energy_eV_per_atom": 6.03, "band_gap_eV": 2.7, "gap_is_direct": false, "least_direct_gap_eV": 2.74, "density_g_per_cm3": 4.92, "volume_Å3_per_atom": 15.99, "magnetic_order": "none", "formation_energy_with_spin_orbit_eV_per_atom": -2.594, "band_gap_with_spin_orbit_eV": 2.57, "least_direct_gap_with_spin_orbit_eV": 2.59, "dimensions_of_bonding": 3, "is_polar": false, "nearest_neighbours_Å": {"V–O": 1.6, "Pa–O": 2.16, "Ag–O": 2.57}, "neighbours": {"Ag": "6 O at 2.57 Å", "Pa": "6 O at 2.16 Å [PaO₆ octahedron, angles 86 to 94°]", "V": "4 O (1 at 1.60 and 3 at 1.76 Å) [VO₄ tetrahedron, uneven bonds]", "O1": "1 V at 1.60 Å", "O2": "1 V at 1.76 Å, 1 Pa at 2.16 Å and 1 Ag at 2.57 Å"}, "shortest_distances_of_other_pairs_Å": {"Ag–Pa": 3.26, "Ag–V": 3.62, "Pa–V": 3.87}, "lowest_mixture_of_other_formulas": [{"formula": "PaVO5", "space_group": "C2/c", "share_of_atoms": 0.583, "formation_energy_eV_per_atom": -3.177, "structure_is_from": "Alexandria"}, {"formula": "AgVO3", "space_group": "Cm", "share_of_atoms": 0.417, "formation_energy_eV_per_atom": -1.854, "structure_is_from": "the Materials Project"}], "energy_above_that_mixture_meV_per_atom": 41}, "structure": {"cell": {"a": 5.829, "c": 6.519}, "sites": [["Ag", "1a", 0, 0, 0], ["Pa", "1b", 0, 0, 0.5], ["V", "2d", "1/3", "2/3", 0.206], ["O", "2d", "1/3", "2/3", 0.9607], ["O", "6i", 0.169, 0.831, 0.2958]], "relaxed_in": "r²SCAN", "before_relaxation": {"source": "a calculated one from the Alexandria database", "space_group": "P-3m1", "cell": {"a": 5.925, "c": 6.635}, "sites": [["Ag", "1a", 0, 0, 0], ["Pa", "1b", 0, 0, 0.5], ["V", "2d", "1/3", "2/3", 0.212], ["O", "2d", "1/3", "2/3", 0.9659], ["O", "6i", 0.1683, 0.8317, 0.3009]]}}, "notes_on_the_results": {"notes": ["Through its 6 O, Ag shares faces with 2 Pa, and corners with 6 V. Through its 6 O, Pa shares faces with 2 Ag, and corners with 6 V. Through its 4 O, V shares corners with 3 Ag and 3 Pa.", "No moments survive from a start with parallel spins.", "The band gap is indirect, from Γ to A. The least direct gap lies at Γ."]}, "run_times": {"relaxation_and_ground_state": ["The learned potential PET-OMat, first guess at the structure, which DFT may not use (12 atoms): 14 s on 4 vCPUs (AMD EPYC).", "r²SCAN single point, 3 runs (12 atoms): from 9 s (36 k-points) to 17 s (243 k-points) on 4 vCPUs (Intel Xeon), summing to 42 s.", "r²SCAN relaxation (12 atoms, 4×4×4 k-mesh, 7 steps): 25 s on 4 vCPUs (Intel Xeon).", "r²SCAN single point with band energies, 2 runs (12 atoms, 4×4×4 k-mesh): 14 s (bands at 19 k-points) and 25 s (bands at 58 k-points) on 4 vCPUs (Intel Xeon).", "r²SCAN+SOC single point with band energies (12 atoms, 36 k-points, bands at 8 k-points): 21 s on 4 vCPUs (Intel Xeon).", "r²SCAN+SOC single point with band energies (12 atoms, 36 k-points, with a search for the band edges over many further k-points): 13 s on 16 vCPUs (Intel Xeon).", "Together these used 13 vCPU-minutes."]}}